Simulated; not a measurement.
{"series": "on hydroxylated monoclinic HfO₂(001), with 7.6 bridging OH per nm²: AlL₃ binds at O–H and loses L as HL", "what_changes": "the ligand L", "about": "These values are gathered from the members' own records, and the series may have further members that aren't given here. A pair of members is compared in the methods that have both. The methods disagree on it if two put it in opposite orders, each by more than any stated margin, and it's otherwise too close to tell if one is within that margin. Signs are counted likewise. A percentage is null where the mean size is within the margin. Agreement between methods doesn't show that they're right.", "quantities": [{"quantity": "the barrier from the lowest earlier minimum on the surface to the saddle, in eV", "methods_and_checks": ["Plane-wave PAW DFT on slabs in VASP 6.6.1, with no zero-point terms. A learned potential proposed the structures, r²SCAN+rVV10 converged them, and any other method is a single point on those. This sort of step missed our check against measurements. Against 4 measured apparent activation energies, of silanes with silica's OH and of water with Al–CH₃, with zero-point terms added, r²SCAN+rVV10 was off by 0.27 eV on average (31% of their mean size), and too low in 2. On the same structures the error was 0.26 eV (30%) in HSE06-D3(BJ), 0.28 eV (33%) in rev-vdW-DF2, 0.48 eV (56%) in RPBE. Of 5 differences over 0.3 eV between those cases, r²SCAN+rVV10 had the right sign in 3, and was off by 0.45 eV (55%) on average. One reference was measured in supercritical CO₂, and one is our slope through two measured rates. No barrier of a metal precursor, or on a nitride, was checked. As a rough test of energies, one molecule's ligand exchanges in r²SCAN+rVV10 released this share of a whole cycle's measured heat, which includes the film's condensation: 72% for Al₂O₃. These checks, and any counts of repeated searches, are from calculations in our DFT code, another code. On our DFT code's structures for 81 cases, VASP's barriers and energies differed from that code's by a mean 0.016 eV in r²SCAN+rVV10 (1.4% of their mean size), by 0.009 eV or less in HSE06-D3(BJ) and RPBE (under 1%), and by 0.031 eV in rev-vdW-DF2 (3%). In the 38 quickest of 64 cases that were repeated whole, r²SCAN+rVV10's values differed by a median 0.013 eV (1%). But three of those searches ended with another path or site, and had values up to fourfold, or 1.5 eV, apart. RPBE has no dispersion term, so can put a state that dispersion binds, as it does a large adsorbed molecule, far too high. The methods' agreement is therefore also counted without it."], "members": [{"member": "Et (monomer)", "r²SCAN+rVV10": 0.32, "HSE06-D3(BJ)": 0.35, "rev-vdW-DF2": 0.23, "RPBE": 0.11}, {"member": "Me (monomer)", "r²SCAN+rVV10": 0.5, "HSE06-D3(BJ)": 0.54, "rev-vdW-DF2": 0.41, "RPBE": 0.29}], "agreement": {"margin": 0.03, "all methods but RPBE": {"on_each_member's_sign": {"agree": 2, "disagree": 0}, "on_each_pair's_order": {"agree": 1, "disagree": 0}}, "all methods": {"on_each_member's_sign": {"agree": 2, "disagree": 0}, "on_each_pair's_order": {"agree": 1, "disagree": 0}}, "HSE06-D3(BJ) against r²SCAN+rVV10": {"on_each_member's_sign": {"agree": 2, "disagree": 0}, "on_each_pair's_order": {"agree": 1, "disagree": 0}, "mean_difference": 0.035, "mean_absolute_difference_as_percent_of_the_mean_size": 8.5, "mean_absolute_difference_in_changes_between_members_as_percent_of_their_mean_size": 5.6}, "rev-vdW-DF2 against r²SCAN+rVV10": {"on_each_member's_sign": {"agree": 2, "disagree": 0}, "on_each_pair's_order": {"agree": 1, "disagree": 0}, "mean_difference": -0.09, "mean_absolute_difference_as_percent_of_the_mean_size": 22.0, "mean_absolute_difference_in_changes_between_members_as_percent_of_their_mean_size": 0.0}, "RPBE against r²SCAN+rVV10": {"on_each_member's_sign": {"agree": 2, "disagree": 0}, "on_each_pair's_order": {"agree": 1, "disagree": 0}, "mean_difference": -0.21, "mean_absolute_difference_as_percent_of_the_mean_size": 51.2, "mean_absolute_difference_in_changes_between_members_as_percent_of_their_mean_size": 0.0}}}, {"quantity": "the largest rise on the whole way from the reactants to the products, any desorption included, in eV", "methods_and_checks": ["Plane-wave PAW DFT on slabs in VASP 6.6.1, with no zero-point terms. A learned potential proposed the structures, r²SCAN+rVV10 converged them, and any other method is a single point on those. This sort of step missed our check against measurements. Against 4 measured apparent activation energies, of silanes with silica's OH and of water with Al–CH₃, with zero-point terms added, r²SCAN+rVV10 was off by 0.27 eV on average (31% of their mean size), and too low in 2. On the same structures the error was 0.26 eV (30%) in HSE06-D3(BJ), 0.28 eV (33%) in rev-vdW-DF2, 0.48 eV (56%) in RPBE. Of 5 differences over 0.3 eV between those cases, r²SCAN+rVV10 had the right sign in 3, and was off by 0.45 eV (55%) on average. One reference was measured in supercritical CO₂, and one is our slope through two measured rates. No barrier of a metal precursor, or on a nitride, was checked. As a rough test of energies, one molecule's ligand exchanges in r²SCAN+rVV10 released this share of a whole cycle's measured heat, which includes the film's condensation: 72% for Al₂O₃. These checks, and any counts of repeated searches, are from calculations in our DFT code, another code. On our DFT code's structures for 81 cases, VASP's barriers and energies differed from that code's by a mean 0.016 eV in r²SCAN+rVV10 (1.4% of their mean size), by 0.009 eV or less in HSE06-D3(BJ) and RPBE (under 1%), and by 0.031 eV in rev-vdW-DF2 (3%). In the 38 quickest of 64 cases that were repeated whole, r²SCAN+rVV10's values differed by a median 0.013 eV (1%). But three of those searches ended with another path or site, and had values up to fourfold, or 1.5 eV, apart. RPBE has no dispersion term, so can put a state that dispersion binds, as it does a large adsorbed molecule, far too high. The methods' agreement is therefore also counted without it."], "members": [{"member": "Et (monomer)", "r²SCAN+rVV10": 0.32, "HSE06-D3(BJ)": 0.35, "rev-vdW-DF2": 0.23, "RPBE": 0.3}, {"member": "Me (monomer)", "r²SCAN+rVV10": 0.5, "HSE06-D3(BJ)": 0.54, "rev-vdW-DF2": 0.41, "RPBE": 0.29}], "agreement": {"margin": 0.03, "all methods but RPBE": {"on_each_member's_sign": {"agree": 2, "disagree": 0}, "on_each_pair's_order": {"agree": 1, "disagree": 0}}, "all methods": {"on_each_member's_sign": {"agree": 2, "disagree": 0}, "on_each_pair's_order": {"agree": 0, "disagree": 0, "too_close_to_tell": 1}}, "HSE06-D3(BJ) against r²SCAN+rVV10": {"on_each_member's_sign": {"agree": 2, "disagree": 0}, "on_each_pair's_order": {"agree": 1, "disagree": 0}, "mean_difference": 0.035, "mean_absolute_difference_as_percent_of_the_mean_size": 8.5, "mean_absolute_difference_in_changes_between_members_as_percent_of_their_mean_size": 5.6}, "rev-vdW-DF2 against r²SCAN+rVV10": {"on_each_member's_sign": {"agree": 2, "disagree": 0}, "on_each_pair's_order": {"agree": 1, "disagree": 0}, "mean_difference": -0.09, "mean_absolute_difference_as_percent_of_the_mean_size": 22.0, "mean_absolute_difference_in_changes_between_members_as_percent_of_their_mean_size": 0.0}, "RPBE against r²SCAN+rVV10": {"on_each_member's_sign": {"agree": 2, "disagree": 0}, "on_each_pair's_order": {"agree": 0, "disagree": 0, "too_close_to_tell": 1}, "mean_difference": -0.115, "mean_absolute_difference_as_percent_of_the_mean_size": 28.0, "mean_absolute_difference_in_changes_between_members_as_percent_of_their_mean_size": 105.6}}}, {"quantity": "the saddle's energy from the gas, in eV", "methods_and_checks": ["Plane-wave PAW DFT on slabs in VASP 6.6.1, with no zero-point terms. A learned potential proposed the structures, r²SCAN+rVV10 converged them, and any other method is a single point on those. This sort of step missed our check against measurements. Against 4 measured apparent activation energies, of silanes with silica's OH and of water with Al–CH₃, with zero-point terms added, r²SCAN+rVV10 was off by 0.27 eV on average (31% of their mean size), and too low in 2. On the same structures the error was 0.26 eV (30%) in HSE06-D3(BJ), 0.28 eV (33%) in rev-vdW-DF2, 0.48 eV (56%) in RPBE. Of 5 differences over 0.3 eV between those cases, r²SCAN+rVV10 had the right sign in 3, and was off by 0.45 eV (55%) on average. One reference was measured in supercritical CO₂, and one is our slope through two measured rates. No barrier of a metal precursor, or on a nitride, was checked. As a rough test of energies, one molecule's ligand exchanges in r²SCAN+rVV10 released this share of a whole cycle's measured heat, which includes the film's condensation: 72% for Al₂O₃. These checks, and any counts of repeated searches, are from calculations in our DFT code, another code. On our DFT code's structures for 81 cases, VASP's barriers and energies differed from that code's by a mean 0.016 eV in r²SCAN+rVV10 (1.4% of their mean size), by 0.009 eV or less in HSE06-D3(BJ) and RPBE (under 1%), and by 0.031 eV in rev-vdW-DF2 (3%). In the 38 quickest of 64 cases that were repeated whole, r²SCAN+rVV10's values differed by a median 0.013 eV (1%). But three of those searches ended with another path or site, and had values up to fourfold, or 1.5 eV, apart. RPBE has no dispersion term, so can put a state that dispersion binds, as it does a large adsorbed molecule, far too high. The methods' agreement is therefore also counted without it."], "members": [{"member": "Et (monomer)", "r²SCAN+rVV10": -1.71, "HSE06-D3(BJ)": -1.73, "rev-vdW-DF2": -1.42, "RPBE": 0.3}, {"member": "Me (monomer)", "r²SCAN+rVV10": -1.36, "HSE06-D3(BJ)": -1.36, "rev-vdW-DF2": -1.13, "RPBE": 0.04}], "agreement": {"margin": 0.03, "all methods but RPBE": {"on_each_member's_sign": {"agree": 2, "disagree": 0}, "on_each_pair's_order": {"agree": 1, "disagree": 0}}, "all methods": {"on_each_member's_sign": {"agree": 0, "disagree": 2}, "on_each_pair's_order": {"agree": 0, "disagree": 1}}, "HSE06-D3(BJ) against r²SCAN+rVV10": {"on_each_member's_sign": {"agree": 2, "disagree": 0}, "on_each_pair's_order": {"agree": 1, "disagree": 0}, "mean_difference": -0.01, "mean_absolute_difference_as_percent_of_the_mean_size": 0.7, "mean_absolute_difference_in_changes_between_members_as_percent_of_their_mean_size": 5.7}, "rev-vdW-DF2 against r²SCAN+rVV10": {"on_each_member's_sign": {"agree": 2, "disagree": 0}, "on_each_pair's_order": {"agree": 1, "disagree": 0}, "mean_difference": 0.26, "mean_absolute_difference_as_percent_of_the_mean_size": 16.9, "mean_absolute_difference_in_changes_between_members_as_percent_of_their_mean_size": 17.1}, "RPBE against r²SCAN+rVV10": {"on_each_member's_sign": {"agree": 0, "disagree": 2}, "on_each_pair's_order": {"agree": 0, "disagree": 1}, "mean_difference": 1.71, "mean_absolute_difference_as_percent_of_the_mean_size": 111.1, "mean_absolute_difference_in_changes_between_members_as_percent_of_their_mean_size": 174.3}}}, {"quantity": "the adsorption energy, in eV", "methods_and_checks": ["Plane-wave PAW DFT on slabs in VASP 6.6.1, with no zero-point terms. A learned potential proposed the structures, r²SCAN+rVV10 converged them, and any other method is a single point on those. This sort of step missed our check against measurements. Against 4 measured apparent activation energies, of silanes with silica's OH and of water with Al–CH₃, with zero-point terms added, r²SCAN+rVV10 was off by 0.27 eV on average (31% of their mean size), and too low in 2. On the same structures the error was 0.26 eV (30%) in HSE06-D3(BJ), 0.28 eV (33%) in rev-vdW-DF2, 0.48 eV (56%) in RPBE. Of 5 differences over 0.3 eV between those cases, r²SCAN+rVV10 had the right sign in 3, and was off by 0.45 eV (55%) on average. One reference was measured in supercritical CO₂, and one is our slope through two measured rates. No barrier of a metal precursor, or on a nitride, was checked. As a rough test of energies, one molecule's ligand exchanges in r²SCAN+rVV10 released this share of a whole cycle's measured heat, which includes the film's condensation: 72% for Al₂O₃. These checks, and any counts of repeated searches, are from calculations in our DFT code, another code. On our DFT code's structures for 81 cases, VASP's barriers and energies differed from that code's by a mean 0.016 eV in r²SCAN+rVV10 (1.4% of their mean size), by 0.009 eV or less in HSE06-D3(BJ) and RPBE (under 1%), and by 0.031 eV in rev-vdW-DF2 (3%). In the 38 quickest of 64 cases that were repeated whole, r²SCAN+rVV10's values differed by a median 0.013 eV (1%). But three of those searches ended with another path or site, and had values up to fourfold, or 1.5 eV, apart. RPBE has no dispersion term, so can put a state that dispersion binds, as it does a large adsorbed molecule, far too high. The methods' agreement is therefore also counted without it."], "members": [{"member": "Et (monomer)", "r²SCAN+rVV10": -2.03, "HSE06-D3(BJ)": -2.08, "rev-vdW-DF2": -1.65, "RPBE": 0.19}, {"member": "Me (monomer)", "r²SCAN+rVV10": -1.86, "HSE06-D3(BJ)": -1.9, "rev-vdW-DF2": -1.53, "RPBE": -0.25}], "agreement": {"margin": 0.03, "all methods but RPBE": {"on_each_member's_sign": {"agree": 2, "disagree": 0}, "on_each_pair's_order": {"agree": 1, "disagree": 0}}, "all methods": {"on_each_member's_sign": {"agree": 1, "disagree": 1}, "on_each_pair's_order": {"agree": 0, "disagree": 1}}, "HSE06-D3(BJ) against r²SCAN+rVV10": {"on_each_member's_sign": {"agree": 2, "disagree": 0}, "on_each_pair's_order": {"agree": 1, "disagree": 0}, "mean_difference": -0.045, "mean_absolute_difference_as_percent_of_the_mean_size": 2.3, "mean_absolute_difference_in_changes_between_members_as_percent_of_their_mean_size": 5.9}, "rev-vdW-DF2 against r²SCAN+rVV10": {"on_each_member's_sign": {"agree": 2, "disagree": 0}, "on_each_pair's_order": {"agree": 1, "disagree": 0}, "mean_difference": 0.355, "mean_absolute_difference_as_percent_of_the_mean_size": 18.3, "mean_absolute_difference_in_changes_between_members_as_percent_of_their_mean_size": 29.4}, "RPBE against r²SCAN+rVV10": {"on_each_member's_sign": {"agree": 1, "disagree": 1}, "on_each_pair's_order": {"agree": 0, "disagree": 1}, "mean_difference": 1.92, "mean_absolute_difference_as_percent_of_the_mean_size": 98.5, "mean_absolute_difference_in_changes_between_members_as_percent_of_their_mean_size": 358.8}}}, {"quantity": "the reaction energy, in eV", "methods_and_checks": ["Plane-wave PAW DFT on slabs in VASP 6.6.1, with no zero-point terms. A learned potential proposed the structures, r²SCAN+rVV10 converged them, and any other method is a single point on those. This sort of step missed our check against measurements. Against 4 measured apparent activation energies, of silanes with silica's OH and of water with Al–CH₃, with zero-point terms added, r²SCAN+rVV10 was off by 0.27 eV on average (31% of their mean size), and too low in 2. On the same structures the error was 0.26 eV (30%) in HSE06-D3(BJ), 0.28 eV (33%) in rev-vdW-DF2, 0.48 eV (56%) in RPBE. Of 5 differences over 0.3 eV between those cases, r²SCAN+rVV10 had the right sign in 3, and was off by 0.45 eV (55%) on average. One reference was measured in supercritical CO₂, and one is our slope through two measured rates. No barrier of a metal precursor, or on a nitride, was checked. As a rough test of energies, one molecule's ligand exchanges in r²SCAN+rVV10 released this share of a whole cycle's measured heat, which includes the film's condensation: 72% for Al₂O₃. These checks, and any counts of repeated searches, are from calculations in our DFT code, another code. On our DFT code's structures for 81 cases, VASP's barriers and energies differed from that code's by a mean 0.016 eV in r²SCAN+rVV10 (1.4% of their mean size), by 0.009 eV or less in HSE06-D3(BJ) and RPBE (under 1%), and by 0.031 eV in rev-vdW-DF2 (3%). In the 38 quickest of 64 cases that were repeated whole, r²SCAN+rVV10's values differed by a median 0.013 eV (1%). But three of those searches ended with another path or site, and had values up to fourfold, or 1.5 eV, apart. RPBE has no dispersion term, so can put a state that dispersion binds, as it does a large adsorbed molecule, far too high. The methods' agreement is therefore also counted without it."], "members": [{"member": "Et (monomer)", "r²SCAN+rVV10": -3.47, "HSE06-D3(BJ)": -3.52, "rev-vdW-DF2": -3.18, "RPBE": -2.16}, {"member": "Me (monomer)", "r²SCAN+rVV10": -3.35, "HSE06-D3(BJ)": -3.31, "rev-vdW-DF2": -3.03, "RPBE": -2.04}], "agreement": {"margin": 0.03, "all methods but RPBE": {"on_each_member's_sign": {"agree": 2, "disagree": 0}, "on_each_pair's_order": {"agree": 1, "disagree": 0}}, "all methods": {"on_each_member's_sign": {"agree": 2, "disagree": 0}, "on_each_pair's_order": {"agree": 1, "disagree": 0}}, "HSE06-D3(BJ) against r²SCAN+rVV10": {"on_each_member's_sign": {"agree": 2, "disagree": 0}, "on_each_pair's_order": {"agree": 1, "disagree": 0}, "mean_difference": -0.005, "mean_absolute_difference_as_percent_of_the_mean_size": 1.3, "mean_absolute_difference_in_changes_between_members_as_percent_of_their_mean_size": 75.0}, "rev-vdW-DF2 against r²SCAN+rVV10": {"on_each_member's_sign": {"agree": 2, "disagree": 0}, "on_each_pair's_order": {"agree": 1, "disagree": 0}, "mean_difference": 0.305, "mean_absolute_difference_as_percent_of_the_mean_size": 8.9, "mean_absolute_difference_in_changes_between_members_as_percent_of_their_mean_size": 25.0}, "RPBE against r²SCAN+rVV10": {"on_each_member's_sign": {"agree": 2, "disagree": 0}, "on_each_pair's_order": {"agree": 1, "disagree": 0}, "mean_difference": 1.31, "mean_absolute_difference_as_percent_of_the_mean_size": 38.4, "mean_absolute_difference_in_changes_between_members_as_percent_of_their_mean_size": 0.0}}}]}